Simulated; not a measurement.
{"formula": "Ca3Zn8Al3", "space_group": "Immm", "property": "optical response and colour of a metal", "method": {"name": "r²SCAN", "program": "dft", "known_error": "In our tests on 21 metals, its reflectance near 633 nm missed the measured one by 4 percentage points in the median, but by 19 to 28 in copper, TiN and AuAl₂, and in an earlier test by 38 in VN."}, "notes": ["The spectrum is that of independent particles, without local fields or spin–orbit coupling. The free electrons' damping isn't calculated, but taken as 0.1 eV. The transitions between bands are smeared by 0.1 eV, and their lifetimes, which would smooth peaks and dips, are left out.", "A reflectance is a flat surface's at normal incidence, and the colour is that of its mirror reflection in daylight. They and ε are means over polarisations. The film is free-standing and has that mean ε, and the sunlight is AM1.5G. The sphere is far smaller than the wavelength, and a value for a range is a mean over photon energy.", "The lowest plasmon is taken as the first energy at which ε₁ rises through zero with an ε₂ under 2, or under 5 if that zero is sharp. The strongest peak of energy loss can lie far higher. Over 8 eV ε₁ often grazes zero, so the plasmon can be many eV wide, and another zero could have counted. Its energy hasn't been tested against measurement."], "values": {"unscreened_plasma_energy_of_free_electrons_eV": 4.49, "least_unscreened_plasma_energy_over_polarisations_eV": 3.7, "polarisation_of_plasmon_and_onset": "along a", "lowest_plasmon_eV": 13.02, "interband_onset_eV": null, "reflectance_percent": {"450 nm": 68, "550 nm": 68, "633 nm": 69, "650 nm": 69}, "permittivity_at_633_nm": {"ε1": -13, "ε2": 24}, "interband_ε2": {"0.5 eV": 85, "0.75 eV": 69, "1 eV": 56, "1.25 eV": 41, "1.5 eV": 33, "2 eV": 23, "3 eV": 11, "5 eV": 4.8}, "plasmonic_quality_−ε1/ε2_at_633_nm": 0.56, "colour_CIELAB": {"L*": 86, "a*": 0, "b*": 0, "C*": 0}, "sunlight_absorbed_by_an_opaque_piece_percent": 29, "daylight_through_a_10_nm_film_percent": 19, "width_of_hyperbolic_range_eV": 0.0, "absorption_of_a_small_sphere_in_water_um2_per_um3": {"400 to 700 nm": 13, "700 to 1350 nm": 3.5}, "mean_interband_ε2_from_800_to_2500_nm": 55}, "structure": {"cell": {"a": 4.275, "b": 9.429, "c": 12.849}, "sites": [["Ca", "2a", 0, 0, 0], ["Ca", "4i", 0, 0, 0.3002], ["Zn", "8l", 0, 0.2787, 0.1337], ["Zn", "8l", 0, 0.3616, 0.3337], ["Al", "2d", 0.5, 0, 0.5], ["Al", "4h", 0, 0.2048, 0.5]], "relaxed_in": "r²SCAN", "starting_structure": "a calculated one from the Alexandria database"}, "ground_state": {"method": "r²SCAN", "program": "dft", "energy_above_hull_meV_per_atom": 21, "magnetic_order": "none"}, "notes_on_the_results": {"notes": ["The free electrons' plasma energy is 4.49 eV (5.6 along a, 3.7 along b and 3.9 along c). The plasmon is given for light polarised along a, where the crystal conducts best. With the transitions between bands, the lowest plasmon lies at 13.02 eV, where that polarisation's ε₁ rises through zero and ε₂, with the free electrons' part, is 0.42.", "For light polarised along a, the ε₂ of the transitions between bands is already over 1 at 0.3 eV, the lowest energy that is looked at, so no onset is given. A clear window, in which it stays under 1 just above the plasmon, is looked for only where the plasmon lies under 5 eV.", "At 633 nm, depending on the polarisation, it reflects 66% along a, 72% along b and 68% along c, a contrast of 6 points.", "The absorption of a small sphere of it in water has no strong, clear peak between 0.5 and 5 eV, but rises to 110 μm² per μm³ by 5 eV. The sphere's plasmon needs ε₁ near −3.5 and a small ε₂.", "From 0.52 eV to 0.58 eV, ε₁ is negative for one polarisation and positive for another. But to count as hyperbolic it has to be larger in size than ε₂ in both, and no such range is 0.05 eV wide. Within that stretch it comes nearest at 0.56 eV, where ε is −77 + 77i along a, 0.95 + 115i along b and −15 + 88i along c."]}, "run_times": {"this_property": ["r²SCAN single point with independent-particle optics (14 atoms, 288 k-points, 91 empty bands, k·p interpolation between the k-points): 9.6 min on 16 vCPUs (AMD EPYC)."]}}